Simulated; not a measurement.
{"formula": "C8H10Br2MnN4O2", "space_group": "C2/c", "property": "band gap and magnetic moments under pressure", "method": {"name": "r²SCAN+rVV10, from cells of slightly less and more volume with the shape and atoms relaxed, at 0 K", "program": "dft", "known_error": "In our tests of r²SCAN on nine mostly stiff crystals without moments, the gap's dE/d ln V was on average 1.0 eV from the measured one and its dE/dP 7 meV per GPa, though a soft crystal's error per GPa can be many times that, and those tests say nothing of a magnet's slopes."}, "notes": ["Its molecules, chains or layers are only weakly bound to one another, so the modulus, and any slope per GPa, is rough.", "The remaining notes are on the crystal's structure and ground state.", "Without a U, the gap in r²SCAN+rVV10 of a compound with moments on an open d shell can be several times too narrow.", "r²SCAN+rVV10 can choose the wrong magnetic order, or give one to a crystal that really has none."], "caution": "Some of these results are doubtful; see the notes after them.", "values": {"gap_slope_with_pressure_meV_per_GPa": -51.0, "gap_slope_with_log_volume_eV": 0.88, "least_direct_gap_slope_with_log_volume_eV": 0.88, "log_moment_slope_with_log_volume": 0.03, "hydrostatic_bulk_modulus_GPa": 17.3}, "structure": {"cell": {"a": 17.732, "b": 8.111, "c": 10.029, "beta": 123.63}, "sites": [["Mn", "4e", 0, 0.2083, 0.25], ["C", "8f", 0.044, 0.0356, 0.0242], ["C", "8f", 0.1607, 0.209, 0.1869], ["C", "8f", 0.1618, 0.0445, 0.9936], ["C", "8f", 0.2051, 0.1594, 0.1155], ["O", "8f", 0.0779, 0.2575, 0.7104], ["N", "8f", 0.0807, 0.0167, 0.4469], ["N", "8f", 0.0805, 0.146, 0.143], ["H", "8f", 0.0742, 0.3382, 0.7781], ["H", "8f", 0.0806, 0.3246, 0.6327], ["H", "8f", 0.1892, 0.2994, 0.2826], ["H", "8f", 0.1924, -0.0006, 0.9324], ["H", "8f", 0.2286, 0.2924, 0.8453], ["Br", "8f", 0.1172, 0.4244, 0.4526]], "relaxed_in": "r²SCAN+rVV10", "starting_structure": "a measured one from the Crystallography Open Database"}, "ground_state": {"method": "r²SCAN+rVV10", "program": "dft", "energy_above_hull_meV_per_atom": 198, "band_gap_eV": 1.45, "magnetic_order": "antiferromagnetic"}, "notes_on_the_results": {"notes": ["With 2% less and more volume (steps of 0.02 in ln V), and the shape and atoms relaxed, in the same magnetic order, the pressure changes by +0.37 and −0.32 GPa, which is a bulk modulus of 17.3 GPa. Each 1% of volume changes a by 0.31%, b by 0.35% and c by 0.27%, and the angles too.", "The r²SCAN+rVV10 gap changes by −20 meV when squeezed and by +16 meV when stretched, so dE/d ln V is 0.88 eV and dE/dP is −51.0 meV per GPa.", "The gap stays direct, so the least direct gap has nearly the same slope.", "The integral of the spin density's size, which is 0.18 μB per atom, changes by −0.05% when squeezed and by +0.05% when stretched, so d ln m/d ln V is 0.03.", "A slope of under 1 eV in the volume is within the method's error, so even its sign is unsure."]}, "run_times": {"this_property": ["r²SCAN+rVV10 relaxation in a fixed cell, 7 runs (54 atoms, 72 k-points, spin-polarised): from 68 s (2 steps) to 2.9 min (7 steps) on 16 vCPUs (AMD EPYC), summing to 15 min.", "r²SCAN+rVV10 single point with band energies, 3 runs (54 atoms, 72 k-points, bands at 27 k-points, spin-polarised): 60 to 65 s each on 16 vCPUs (AMD EPYC), summing to 3.1 min.", "Together these used 4.8 vCPU-hours."]}}